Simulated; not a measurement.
{"formula": "SnSe", "space_group": "Cmcm", "property": "effective masses", "method": {"name": "r²SCAN+rVV10 without spin–orbit coupling or phonons, as the bare bands' conductivity masses, averaged over each edge's carriers at 300 K", "program": "The DFT code and BoltzTraP2 26.3.1", "known_error": "In our tests against HSE06 with spin–orbit coupling, r²SCAN's mean masses were 8% off for the electrons of 12 semiconductors and 13% off for the holes of nine, which were mostly too light."}, "notes": ["The layers lie in the ac plane.", "A carrier's mass is the harmonic mean over directions.", "The distance to the next band is the least at one k-point, among the states within 0.1 eV of the edge.", "Spin–orbit coupling on its heavy atoms can change the masses markedly.", "Coordinates of k are in the reciprocal axes of the conventional cell.", "The remaining notes are on the crystal's structure and ground state.", "A real form can lie above another if it is made at high pressure or temperature. DFT can also misrank two forms, as r²SCAN puts rutile above anatase, and hcp Co above bcc."], "caution": "The crystal's structure or ground state is in some doubt; see the notes after the results.", "values": {"electron_mass_mₑ": 0.19, "electron_masses_by_direction_mₑ": {"along b": 0.073, "along c": 0.77, "along a": 1.4}, "electron_mass_within_layers_mₑ": 0.99, "electron_density_of_states_mass_mₑ": 0.45, "effective_density_of_conduction_states_at_300_K_per_cm3": 7.5e+18, "conduction_bottom_at": "zone-boundary point k = (0, 1, 0)", "distance_to_the_next_conduction_band_eV": 2.53, "hole_mass_mₑ": 0.12, "hole_masses_by_direction_mₑ": {"along c": 0.068, "along a": 0.12, "along b": 0.48}, "hole_mass_within_layers_mₑ": 0.087, "hole_density_of_states_mass_mₑ": 0.24, "effective_density_of_valence_states_at_300_K_per_cm3": 2.9e+18, "valence_top_at": "near k = (0, 1, 0.33)", "distance_to_the_next_valence_band_eV": 0.94}, "measured": ["Measured on SnSe (orthorhombic, Pnma): hole mass 0.15 m_e (density-of-states).", "Measured on SnSe (orthorhombic layered, Pnma): hole mass 0.24 m_e (along c, 77 K, ARPES).", "Measured on SnSe (orthorhombic, distorted NaCl, Pnma): hole mass 0.15 m_e.", "Measured on SnSe (orthorhombic Pnma (low-temperature phase)): hole mass 0.13 m_e (single crystal, along c, 20 K, ARPES).", "Measured on SnSe (orthorhombic Pnma layered): hole mass 0.16 m_e (single crystal, along c, 20 K, ARPES).", "Measured on SnSe (orthorhombic Pnma (layered, black-phosphorus-like)): hole mass 0.2 m_e (Shubnikov-de Haas oscillations)."], "structure": {"cell": {"a": 4.249, "b": 11.787, "c": 4.224}, "sites": [["Sn", "4c", 0, 0.1252, 0.25], ["Se", "4c", 0, 0.3547, 0.25]], "relaxed_in": "r²SCAN+rVV10", "starting_structure": "a measured one from the Crystallography Open Database"}, "ground_state": {"method": "r²SCAN+rVV10", "program": "dft", "energy_above_hull_meV_per_atom": 20, "magnetic_order": "none"}, "notes_on_the_results": {"notes": ["The remaining notes are on the crystal's structure and ground state.", "The crystal lies 20 meV per atom above another structure of this formula, one from the Materials Project in space group Pnma.", "In r²SCAN+rVV10, a gap as narrow as this crystal's is often half the real one, or less."]}, "run_times": {"this_property": ["r²SCAN+rVV10 single point with band energies, 6 runs (4 atoms, 216 k-points): from 9 s (bands at 6 k-points) to 22 s (bands at 285 k-points) on 4 vCPUs, summing to 1.7 min.", "BoltzTraP2, band interpolation and Boltzmann transport (4 atoms, 3 bands, 597 irreducible k-points): 39 s on 4 vCPUs (Intel Xeon).", "Together these used 9.5 vCPU-minutes."]}}